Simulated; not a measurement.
{"step": "Ru(cymene)(chd)* → Ru(cymene)* + chd*", "abbreviations": {"cymene": "p-cymene, C10H14", "chd": "1,3-cyclohexadiene, C6H8"}, "face": "Ru(10-11)", "about": "Part of a network of reactions for the thermal atomic layer deposition of Ru on itself. The slab was cut from the crystal at rev-vdW-DF2's lattice (a = 2.711, c = 4.276 Å), and is 6.5 Å thick, with its lowest 50% of atoms held. In rev-vdW-DF2 its surface energy is 10% above that of the lowest face that was tried, (0001). In rev-vdW-DF2's tests of this slab with Cl, CO and an adatom, a finer k-mesh than the energies' moved an energy of adsorption by up to 0.02 eV (1.0%), a wider cell (where the site was the same) by 0.008 eV (0.4%), and more held layers by 0.09 eV (4.8%), where the percentages are of those energies' mean size.", "method": "Plane-wave PAW DFT in our DFT code. rev-vdW-DF2 made the structures and vibrations, from starts that learned potentials proposed, and r²SCAN+rVV10, optB88-vdW and RPBE are single points on those structures. optB88-vdW is close kin to rev-vdW-DF2, so their agreement shows little, and RPBE has no dispersion, so it binds large fragments too weakly. A star marks what is adsorbed. Each fragment is alone in its cell on a clean face, where a film that grows is crowded and rough. Energies are electronic, with no zero-point energy unless they say so. The slab is Ru96, with its lowest 48 atoms held, in a cell of 1.59 nm² by 27.5 Å, with a dipole correction. Its k-mesh is 2×2 shifted for structures and 2×2 shifted for energies, which are extrapolated from a Gaussian smearing of 0.2 eV. Each energy had a search for lower electronic states. rev-vdW-DF2's also tested for a magnet, and the other methods have spin only where it found one. Wavenumbers are with the slab held still, so by the reduced mass the stretch of a bond to one of its atoms is too low, by up to about half where that atom is much the lighter. Reactants and products are each at their lowest found, and apart, from runs that aren't among those timed here. For a metal complex that any cycle doses, a whole silane, H2, O2, O3 and N2O, that is only among the forms in which it lands from the gas. Free molecules and solids were relaxed in rev-vdW-DF2 too, in cells and meshes of their own, and each method has one cutoff for them and the slab. Atoms count as bonded within 1.22 times the sum of their covalent radii plus 0.1 Å, and hollows of different stacking aren't told apart.", "search": "The learned potential PET-MAD began 64 scans, and refined the lowest, which it also tried at 24 other places. Another learned potential climbed from 32 copies of the lowest tops. DFT tried 3 of the lowest paths, and a lower one may exist. Moves between sites and conformers are taken to be faster than the step. One calculator jumped between all these structures, which is the likely cause of any warning on its trajectory's energy.", "known_errors": ["Against 15 barriers of small molecules on Ru, Rh, Ir and NiAl, derived from measurements (three are those of functionals that match molecular beams, one of them RPBE), the mean absolute error was 0.41 eV (46% of the mean size) in rev-vdW-DF2, 0.50 (55%) in r²SCAN+rVV10, 0.35 (39%) in optB88-vdW and 0.16 (18%) in RPBE. On average rev-vdW-DF2 put the 7 from the gas 0.56 eV (77%) too low, the 5 splittings on the surface 0.29 eV (31%) too low and the 3 recombinations 0.28 eV (22%) too high. In rev-vdW-DF2, 29 differences between them of over 0.2 eV (0.87 on average) were 58% off, and 86% had the right sign. So rev-vdW-DF2 missed our pass mark (0.2 eV and 25%, with differences under 50% off and 85% right in sign). RPBE met it. Trends between faces are barely tested. No measured case had a halogen, a precursor or a large ligand, or was on Mo or a silicide.", "In all 26 whole reactions that were checked against tabulated enthalpies (of metal halides, carbonyls and RuO₄), all four methods put the way from the gaseous precursor to the film too far uphill, by a mean 1.6 to 1.9 eV a molecule (47% to 57% of the mean size). Their spread doesn't show this error, and how it's shared among the steps is unknown.", "A random 162 steps were searched again on PET-MAD alone, about three times as hard and from another seed. In rev-vdW-DF2 its top was over 0.1 eV lower (about 14% of a typical barrier) in 24, and that much higher in 11. Only 10 of the lower ones were converged saddles that lead to the products, and those were at most 0.5 eV lower.", "As a test of the program alone, VASP made r²SCAN+rVV10 single points on the same structures for 1099 steps of smaller fragments without spin. Its barriers differed from our DFT code's by a mean 0.004 eV (0.6% of their mean size), and by at most 0.03."], "outcome": "On the lowest proposed path DFT couldn't converge this step's saddle, so the barrier is only an estimate, which may be too high or too low. The top is no stationary point: DFT relaxed it with its reacting coordinates held where PET-MAD's path was highest, and with springs on any other bond within the adsorbate that was about to part. Its distances from the slab were held too, as a first relaxation slid away from that point or was otherwise unsound. ", "reaction_energy_eV": {"rev-vdW-DF2": -3.32, "r²SCAN+rVV10": -3.55, "optB88-vdW": -3.25, "RPBE": -3.01, "range": "0.54 eV, 16% of their mean size (0.30 eV without RPBE)", "signs": "agree"}, "in_rev-vdW-DF2": {"apart": {"Ru(cymene)(chd)*": "C to 1 Ru (×4); H to 1 Ru", "Ru(cymene)*": "Ru to 4 Ru", "chd*": "C to 2 Ru (×2); H to 1 Ru (×2); C to 1 Ru (×2)"}, "at_the_top": {"bonds_to_the_slab_Å": {"C26–Ru(s)": [2.2, 2.27], "H27–Ru(s)": [1.78], "C28–Ru(s)": [2.21, 2.22], "H29–Ru(s)": [1.76]}, "own_bonds_Å": {"Ru1–C6": 2.25, "C2–C6": 1.5, "Ru1–C7": 2.32, "C6–C7": 1.41, "Ru1–C9": 2.31, "C7–C9": 1.41, "Ru1–C11": 2.31, "C9–C11": 1.42, "C11–C12": 1.52, "C12–C14": 1.53, "C12–C18": 1.53, "Ru1–C22": 2.18, "C11–C22": 1.43, "Ru1–C24": 2.18, "C6–C24": 1.43, "C22–C24": 1.42, "Ru1–C26": 2.21, "C26–H27": 1.23, "Ru1–C28": 2.21, "C26–C28": 1.5, "C28–H29": 1.27, "Ru1–C30": 2.33, "C28–C30": 1.47, "C30–C32": 1.52, "C32–C35": 1.53, "Ru1–C38": 2.11, "C26–C38": 1.49, "C35–C38": 1.52}, "bader_charge_e": -0.16, "bader_charges_e": {"Ru1": 0.64, "C2": 0.03, "C6": -0.06, "C7": -0.08, "C9": -0.08, "C11": -0.06, "C12": 0.08, "C14": 0.01, "C18": 0.03, "C22": -0.09, "C24": -0.1, "C26": -0.32, "C28": -0.29, "C30": -0.16, "C32": 0.05, "C35": 0.05, "C38": -0.12}, "work_function_eV": {"clean": 5.2, "with_it": 3.83}, "d_band_centre_of_the_bonded_atoms_when_clean_eV": -1.38, "largest_move_of_a_slab_atom_Å": 0.12, "structure_Å": "Ru1 0.00 0.00 3.36; C2 1.93 -2.70 4.16; H3 1.90 -3.62 4.76; H4 2.13 -2.99 3.12; H5 2.78 -2.09 4.52; C6 0.63 -1.96 4.28; C7 -0.44 -2.28 3.42; H8 -0.28 -3.01 2.61; C9 -1.67 -1.59 3.49; H10 -2.43 -1.83 2.74; C11 -1.93 -0.62 4.49; C12 -3.30 0.03 4.65; H13 -3.54 -0.06 5.72; C14 -4.41 -0.65 3.84; H15 -4.47 -1.73 4.05; H16 -5.38 -0.20 4.09; H17 -4.26 -0.52 2.76; C18 -3.26 1.53 4.31; H19 -3.08 1.68 3.23; H20 -4.23 1.99 4.54; H21 -2.49 2.06 4.87; C22 -0.84 -0.28 5.36; H23 -0.98 0.50 6.11; C24 0.41 -0.95 5.28; H25 1.22 -0.68 5.97; C26 -0.25 1.40 1.67; H27 -1.34 0.84 1.75; C28 0.92 0.51 1.42; H29 0.67 -0.74 1.48; C30 2.01 0.69 2.39; H31 2.74 -0.12 2.47; C32 2.37 2.03 3.01; H33 2.92 1.80 3.95; H34 3.08 2.58 2.37; C35 1.12 2.87 3.31; H36 1.13 3.81 2.73; H37 1.09 3.15 4.37; C38 -0.13 2.07 2.99; H39 -1.05 2.57 3.31; Ru(s) 0.25 2.91 0.06; Ru(s) -1.54 0.83 -0.02; Ru(s) 2.32 1.15 -0.17; Ru(s) 0.57 -0.90 -0.27"}}, "notes": ["Ru(cymene)(chd)* is taken as it lands from the gas, with no full bond from its Ru to the slab. A form with one may be much lower, and may be the one in which it lands on another face.", "Whatever has over nine atoms other than H is in a wider cell than the rest. Each energy is taken against its own cell's clean slab.", "Another path has a saddle in rev-vdW-DF2, at +1.80 eV from this top.", "In RPBE the reactant lies above the free molecule at this structure, so that method's rates here mean little."], "run_times": ["a search for a fragment's poses with the learned potential PET-MAD (135 atoms): 1,591 s on 16 vCPUs (AMD EPYC).", "a search for a step's saddles with the learned potential PET-MAD (135 atoms): 9,907 s on 16 vCPUs (Intel Xeon).", "rev-vdW-DF2 search for a saddle and its ends in our DFT code, with the learned potential PET-MAD choosing the steps, 2 runs (135 atoms): 23,487 to 38,375 s each on 16 vCPUs (Intel Xeon).", "rev-vdW-DF2 relaxation of a slab in our DFT code (96 atoms): 107 s on 16 vCPUs (Intel Xeon).", "rev-vdW-DF2 single point on a slab in our DFT code, with a search for lower electronic states, 3 runs (96 to 135 atoms): 41 to 631 s each on 16 vCPUs (AMD EPYC).", "r²SCAN+rVV10 single point on a slab in our DFT code, with a search for lower electronic states, 2 runs (96 to 135 atoms): 284 to 820 s each on 16 vCPUs (AMD EPYC, Intel Xeon).", "optB88-vdW single point on a slab in our DFT code, with a search for lower electronic states, 2 runs (96 to 135 atoms): 58 to 255 s each on 16 vCPUs (AMD EPYC, Intel Xeon).", "RPBE single point on a slab in our DFT code, with a search for lower electronic states, 2 runs (96 to 135 atoms): 48 to 70 s each on 16 vCPUs (AMD EPYC).", "searches for saddles and their ends with a learned potential, and not DFT (135 atoms): 31 s on one shared H100.", "rev-vdW-DF2 relaxation of a held top in our DFT code, with the learned potential PET-MAD choosing the steps (135 atoms): 637 s on 16 vCPUs (Intel Xeon).", "rev-vdW-DF2 force constants of an adsorbate by finite differences in our DFT code, 7 runs (135 atoms): 1,642 to 5,668 s each on 16 vCPUs (AMD EPYC, Intel Xeon)."]}